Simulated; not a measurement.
{"formula": "Sc5ZrZn4", "space_group": "P4/mmm", "property": "surface energy and work function", "of": {"face": "(0 0 1)", "terminations": ["Sc, with Zn at 1.67 Å, Sc at 3.37 Å, Zn at 5.06 Å and Sc at 6.74 Å beneath it as cut", "Zn, with Sc at 1.73 Å and Zr at 3.95 Å beneath it as cut"]}, "method": {"name": "r²SCAN on a slab", "program": "dft", "known_error": "In our r²SCAN tests, work functions were 0.2 eV too low on average and up to 0.7 (37 faces of 16 crystals), and five elements' mean surface energies within 21% of measurement; compounds' are untested."}, "notes": ["The surface stress is rough: in our test on one face of a metal, it went from 0.8 to 1.9 N/m with the mesh and the thickness.", "The cut breaks 36.8 Sc–Zn (2.88 Å) and 9.2 Sc–Sc (3.42 Å) bonds per nm², for the two new faces together.", "The slab's two sides differ, so its energy and stress are their means, and any pair of numbers is in the order of the terminations.", "The slab is bare and stoichiometric. A learned potential (PET-OMat) chose its cut and starting positions, from which r²SCAN relaxed it, with its middle held. A reconstruction may have been missed, and no other thickness was tried."], "values": {"mean_surface_energy_J_per_m2": 1.59, "work_function_eV": [3.28, 4.12], "mean_tensile_surface_stress_averaged_over_directions_N_per_m": 1.2, "outer_atoms_move_out_from_slab_middle_A": [{"Sc": -0.11}, {"Zn": -0.04}]}, "structure": {"cell": {"a": 3.297, "c": 18.029}, "sites": [["Sc", "1a", 0, 0, 0], ["Sc", "2g", 0, 0, 0.1868], ["Sc", "2g", 0, 0, 0.3767], ["Zr", "1d", 0.5, 0.5, 0.5], ["Zn", "2h", 0.5, 0.5, 0.0941], ["Zn", "2h", 0.5, 0.5, 0.2808]], "relaxed_in": "r²SCAN", "starting_structure": "a calculated one from the Alexandria database", "slab": {"atoms": 10, "thickness_A": 18.0, "surface_cell": {"a": 3.3, "b": 3.3, "gamma": 90.0}}}, "ground_state": {"method": "r²SCAN", "program": "dft", "energy_above_hull_meV_per_atom": 18, "magnetic_order": "none"}, "notes_on_the_results": {"notes": ["Another cut of this face gives 1.53 J/m², as the mean of its two sides."]}, "run_times": {"this_property": ["The learned potential PET-OMat, first guess at the structure, which DFT may not use (10 atoms): 7 s on 4 vCPUs (AMD EPYC).", "The learned potential PET-OMat, screening and relaxations of candidate slabs, 3 runs (at most 112 atoms): from 29 s (1 face) to 2.5 min (15 faces) on 16 vCPUs, summing to 3.6 min.", "r²SCAN relaxation in a fixed cell, 5 runs (cell with vacuum): from 8 s (10 atoms, 121 k-points, 3 steps) to 2.5 min (40 atoms, 22 k-points, 6 steps) on 16 vCPUs, summing to 4.2 min.", "r²SCAN single point, 6 runs: from 8 s (10 atoms, 1,156 k-points) to 50 s (40 atoms, 51 k-points, cell with vacuum) on 16 vCPUs, summing to 2.8 min.", "r²SCAN single point, 2 runs (10 atoms, 289 k-points, cell with vacuum): 66 to 67 s each on 4 vCPUs (Intel Xeon).", "Together these used 3.0 vCPU-hours.", "These runs were for 5 cuts of its faces together."]}}